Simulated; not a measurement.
{"series": "Quadrupole couplings: pairs of H in oxygen vacancies in amorphous In–Ga–Zn oxide (In:Ga:Zn = 2:3:1)", "what_changes": "the site", "about": "These values are gathered from the members' own records, and the series may have further members that aren't given here. A pair of members is compared in the methods that have both. The methods disagree on it if two put it in opposite orders, each by more than any stated margin, and it's otherwise too close to tell if one is within that margin. Signs are counted likewise. A percentage is null where the mean size is within the margin. Agreement between methods doesn't show that they're right.", "quantities": [{"quantity": "the size of ⁷¹Ga's C_Q at the nearest metal to an H on metal at charge 0, in MHz", "methods_and_checks": ["Plane-wave PAW DFT in VASP 6.6.1, with the potentials In_d, Ga_d_GW, Zn, O and H, at 450 eV, in a periodic amorphous cell of about 72 metal atoms, made self-consistent at the one k-point (¼, ¼, ¼). Each run begins with a rough one in PBEsol, which in a charged cell gives a BRMIX warning, as it starts from neutral atoms. Every run is a single point at a structure that r²SCAN relaxed in our DFT code, in a cell that a learned potential had quenched. A defect's structure is a minimum from a search about one site. It needn't be the lowest there, nor its charge the stable one. The cell has one defect for about 100 O, and a uniform background cancels any charge. Its O are matched to the perfect film's by the least movement, which also names any vacant site, and a distance from the defect is from the nearest of that site and its H. r²SCAN and LAK are meta-GGAs, and HSE06 is a screened hybrid. A quadrupole coupling, as NMR sees it, is C_Q = eQV_zz/h, where V_zz is the largest principal value in size of the electric field gradient at the nucleus, with the atoms at rest and no spin. η is that tensor's asymmetry, from 0 to 1, and near 1 the sign of C_Q means little. Q is 2.85783 for ²H, −25.58 for ¹⁷O, 772 for ¹¹⁵In, 107 for ⁷¹Ga and 122 for ⁶⁷Zn, in mb (Pyykkö, Mol. Phys. 116, 1328, 2018), the last good to 8%. The cores are frozen, so their polarisation is left out. The atoms described are any H, any hydroxyl's O, the nearest metal to any H on metal and, where electrons are trapped, the nearby metal or pair of metals whose spheres gain most s electrons in r²SCAN. Beside an H, those must also match the metals that hold the electrons in our DFT code. If that leaves no O or no metal, the most changed one is added, which is that within 4 Å whose 1s level the defect moves most, up or down. In, Ga and Zn count as bonded to O within 2.65, 2.35 and 2.5 Å, and to H within 2.45, 2.2 and 2.25, and H to O within 1.3. Against PySCF's r²SCAN with all electrons in 11 small molecules, the gradients at In, Ga and Zn were on average 10 to 12% too small with the usual potentials, and 2 to 4% with semicore ones, which free the next s and p shells. With either they were about 4% too small at O, and 3% too large at H. In four cells of amorphous InGaZnO₄, semicore potentials raised In's by 10%, Ga's by 9% and Zn's by 4%. No value here is corrected for that. In five defects' cells with the usual potentials, a cutoff of 600 eV or four k-points moved an element's in r²SCAN by under 1% on average. No larger cell was tried, and no second code has repeated a film. Against seven measured couplings of Zn, Ga and O in crystalline oxides and hydroxides, r²SCAN's median miss was 20%, which misses our bar of 15%, LAK's 20% and HSE06's 18%. r²SCAN's were 20 to 26% too small at three Ga, 43% at the one Zn, and up to 17% too large at three O. With semicore potentials, which we tried afterwards, its median miss was 18%. We found none at In or H, or in a film."], "members": [{"member": "cell 1, site 82, Ga 30 (2 O and 2 H)", "r²SCAN": 16.3, "LAK": 16.2, "HSE06": 16.6}, {"member": "cell 2, site 93, Ga 47 (4 O and 2 H)", "r²SCAN": 15.2, "LAK": 15.4, "HSE06": 15.7}, {"member": "cell 3, site 127, Ga 37 (4 O and 1 H)", "r²SCAN": 29.3, "LAK": 29.2, "HSE06": 30.1}, {"member": "cell 3, site 127, Ga 44 (3 O and 1 H)", "r²SCAN": 19.5, "LAK": 19.4, "HSE06": 19.4}, {"member": "cell 4, site 168, Ga 50 (3 O and 2 H)", "r²SCAN": 16.3, "LAK": 16.5, "HSE06": 17.1}, {"member": "cell 5, site 104, Ga 48 (3 O and 1 H)", "r²SCAN": 17.2, "LAK": 17.0, "HSE06": 17.4}, {"member": "cell 6, site 72, Ga 46 (3 O and 1 H)", "r²SCAN": 7.1, "LAK": 7.0, "HSE06": 7.1}, {"member": "cell 7, site 124, Ga 27 (3 O and 1 H)", "note": "Its form leaves a lasting rearrangement of the film.", "r²SCAN": 19.2, "LAK": 19.0, "HSE06": 19.6}, {"member": "cell 8, site 137, Ga 55 (3 O and 1 H)", "r²SCAN": 28.3, "LAK": 28.5, "HSE06": 29.2}], "agreement": {"margin": 0.2, "all methods": {"on_each_member's_sign": {"agree": 9, "disagree": 0}, "on_each_pair's_order": {"agree": 34, "disagree": 0, "too_close_to_tell": 2}}, "LAK against r²SCAN": {"on_each_member's_sign": {"agree": 9, "disagree": 0}, "on_each_pair's_order": {"agree": 35, "disagree": 0, "too_close_to_tell": 1}, "mean_difference": -0.0222, "mean_absolute_difference_as_percent_of_the_mean_size": 0.8, "mean_absolute_difference_in_changes_between_members_as_percent_of_their_mean_size": 2.5}, "HSE06 against r²SCAN": {"on_each_member's_sign": {"agree": 9, "disagree": 0}, "on_each_pair's_order": {"agree": 34, "disagree": 0, "too_close_to_tell": 2}, "mean_difference": 0.422, "mean_absolute_difference_as_percent_of_the_mean_size": 2.4, "mean_absolute_difference_in_changes_between_members_as_percent_of_their_mean_size": 5.7}}}, {"quantity": "the size of ⁷¹Ga's C_Q at the nearest metal to an H on metal at charge +2, in MHz", "methods_and_checks": ["Plane-wave PAW DFT in VASP 6.6.1, with the potentials In_d, Ga_d_GW, Zn, O and H, at 450 eV, in a periodic amorphous cell of about 72 metal atoms, made self-consistent at the one k-point (¼, ¼, ¼). Each run begins with a rough one in PBEsol, which in a charged cell gives a BRMIX warning, as it starts from neutral atoms. Every run is a single point at a structure that r²SCAN relaxed in our DFT code, in a cell that a learned potential had quenched. A defect's structure is a minimum from a search about one site. It needn't be the lowest there, nor its charge the stable one. The cell has one defect for about 100 O, and a uniform background cancels any charge. Its O are matched to the perfect film's by the least movement, which also names any vacant site, and a distance from the defect is from the nearest of that site and its H. r²SCAN and LAK are meta-GGAs, and HSE06 is a screened hybrid. A quadrupole coupling, as NMR sees it, is C_Q = eQV_zz/h, where V_zz is the largest principal value in size of the electric field gradient at the nucleus, with the atoms at rest and no spin. η is that tensor's asymmetry, from 0 to 1, and near 1 the sign of C_Q means little. Q is 2.85783 for ²H, −25.58 for ¹⁷O, 772 for ¹¹⁵In, 107 for ⁷¹Ga and 122 for ⁶⁷Zn, in mb (Pyykkö, Mol. Phys. 116, 1328, 2018), the last good to 8%. The cores are frozen, so their polarisation is left out. The atoms described are any H, any hydroxyl's O, the nearest metal to any H on metal and, where electrons are trapped, the nearby metal or pair of metals whose spheres gain most s electrons in r²SCAN. Beside an H, those must also match the metals that hold the electrons in our DFT code. If that leaves no O or no metal, the most changed one is added, which is that within 4 Å whose 1s level the defect moves most, up or down. In, Ga and Zn count as bonded to O within 2.65, 2.35 and 2.5 Å, and to H within 2.45, 2.2 and 2.25, and H to O within 1.3. Against PySCF's r²SCAN with all electrons in 11 small molecules, the gradients at In, Ga and Zn were on average 10 to 12% too small with the usual potentials, and 2 to 4% with semicore ones, which free the next s and p shells. With either they were about 4% too small at O, and 3% too large at H. In four cells of amorphous InGaZnO₄, semicore potentials raised In's by 10%, Ga's by 9% and Zn's by 4%. No value here is corrected for that. In five defects' cells with the usual potentials, a cutoff of 600 eV or four k-points moved an element's in r²SCAN by under 1% on average. No larger cell was tried, and no second code has repeated a film. Against seven measured couplings of Zn, Ga and O in crystalline oxides and hydroxides, r²SCAN's median miss was 20%, which misses our bar of 15%, LAK's 20% and HSE06's 18%. r²SCAN's were 20 to 26% too small at three Ga, 43% at the one Zn, and up to 17% too large at three O. With semicore potentials, which we tried afterwards, its median miss was 18%. We found none at In or H, or in a film."], "members": [{"member": "cell 1, site 82, Ga 30 (3 O and 1 H)", "r²SCAN": 14.2, "LAK": 14.2, "HSE06": 14.9}, {"member": "cell 2, site 93, Ga 47 (4 O and 1 H)", "r²SCAN": 15.7, "LAK": 16.0, "HSE06": 16.3}, {"member": "cell 3, site 127, Ga 44 (3 O and 1 H)", "r²SCAN": 12.9, "LAK": 13.1, "HSE06": 13.1}, {"member": "cell 4, site 168, Ga 50 (3 O and 1 H)", "r²SCAN": 24.4, "LAK": 24.3, "HSE06": 25.8}, {"member": "cell 5, site 104, Ga 48 (3 O and 1 H)", "r²SCAN": 6.9, "LAK": 7.0, "HSE06": 7.3}, {"member": "cell 6, site 72, Ga 54 (3 O and 1 H)", "r²SCAN": 23.8, "LAK": 23.6, "HSE06": 24.6}, {"member": "cell 7, site 124, Ga 27 (3 O and 1 H)", "note": "Its form leaves a lasting rearrangement of the film.", "r²SCAN": 11.8, "LAK": 11.7, "HSE06": 12.2}, {"member": "cell 8, site 137, Ga 55 (4 O and 1 H)", "r²SCAN": 27.6, "LAK": 28.0, "HSE06": 28.6}], "agreement": {"margin": 0.2, "all methods": {"on_each_member's_sign": {"agree": 8, "disagree": 0}, "on_each_pair's_order": {"agree": 28, "disagree": 0}}, "LAK against r²SCAN": {"on_each_member's_sign": {"agree": 8, "disagree": 0}, "on_each_pair's_order": {"agree": 28, "disagree": 0}, "mean_difference": 0.075, "mean_absolute_difference_as_percent_of_the_mean_size": 1.0, "mean_absolute_difference_in_changes_between_members_as_percent_of_their_mean_size": 3.0}, "HSE06 against r²SCAN": {"on_each_member's_sign": {"agree": 8, "disagree": 0}, "on_each_pair's_order": {"agree": 28, "disagree": 0}, "mean_difference": 0.688, "mean_absolute_difference_as_percent_of_the_mean_size": 4.0, "mean_absolute_difference_in_changes_between_members_as_percent_of_their_mean_size": 5.2}}}, {"quantity": "the size of ²H's C_Q at an H on metal at charge +2, in MHz", "methods_and_checks": ["Plane-wave PAW DFT in VASP 6.6.1, with the potentials In_d, Ga_d_GW, Zn, O and H, at 450 eV, in a periodic amorphous cell of about 72 metal atoms, made self-consistent at the one k-point (¼, ¼, ¼). Each run begins with a rough one in PBEsol, which in a charged cell gives a BRMIX warning, as it starts from neutral atoms. Every run is a single point at a structure that r²SCAN relaxed in our DFT code, in a cell that a learned potential had quenched. A defect's structure is a minimum from a search about one site. It needn't be the lowest there, nor its charge the stable one. The cell has one defect for about 100 O, and a uniform background cancels any charge. Its O are matched to the perfect film's by the least movement, which also names any vacant site, and a distance from the defect is from the nearest of that site and its H. r²SCAN and LAK are meta-GGAs, and HSE06 is a screened hybrid. A quadrupole coupling, as NMR sees it, is C_Q = eQV_zz/h, where V_zz is the largest principal value in size of the electric field gradient at the nucleus, with the atoms at rest and no spin. η is that tensor's asymmetry, from 0 to 1, and near 1 the sign of C_Q means little. Q is 2.85783 for ²H, −25.58 for ¹⁷O, 772 for ¹¹⁵In, 107 for ⁷¹Ga and 122 for ⁶⁷Zn, in mb (Pyykkö, Mol. Phys. 116, 1328, 2018), the last good to 8%. The cores are frozen, so their polarisation is left out. The atoms described are any H, any hydroxyl's O, the nearest metal to any H on metal and, where electrons are trapped, the nearby metal or pair of metals whose spheres gain most s electrons in r²SCAN. Beside an H, those must also match the metals that hold the electrons in our DFT code. If that leaves no O or no metal, the most changed one is added, which is that within 4 Å whose 1s level the defect moves most, up or down. In, Ga and Zn count as bonded to O within 2.65, 2.35 and 2.5 Å, and to H within 2.45, 2.2 and 2.25, and H to O within 1.3. Against PySCF's r²SCAN with all electrons in 11 small molecules, the gradients at In, Ga and Zn were on average 10 to 12% too small with the usual potentials, and 2 to 4% with semicore ones, which free the next s and p shells. With either they were about 4% too small at O, and 3% too large at H. In four cells of amorphous InGaZnO₄, semicore potentials raised In's by 10%, Ga's by 9% and Zn's by 4%. No value here is corrected for that. In five defects' cells with the usual potentials, a cutoff of 600 eV or four k-points moved an element's in r²SCAN by under 1% on average. No larger cell was tried, and no second code has repeated a film. Against seven measured couplings of Zn, Ga and O in crystalline oxides and hydroxides, r²SCAN's median miss was 20%, which misses our bar of 15%, LAK's 20% and HSE06's 18%. r²SCAN's were 20 to 26% too small at three Ga, 43% at the one Zn, and up to 17% too large at three O. With semicore potentials, which we tried afterwards, its median miss was 18%. We found none at In or H, or in a film."], "members": [{"member": "cell 1, site 82, H 173 (InGa)", "r²SCAN": 0.102, "LAK": 0.106, "HSE06": 0.104}, {"member": "cell 2, site 93, H 173 (InGa)", "r²SCAN": 0.064, "LAK": 0.067, "HSE06": 0.066}, {"member": "cell 3, site 127, H 173 (InGa)", "r²SCAN": 0.062, "LAK": 0.064, "HSE06": 0.063}, {"member": "cell 4, site 168, H 173 (InGa)", "r²SCAN": 0.084, "LAK": 0.087, "HSE06": 0.087}, {"member": "cell 5, site 104, H 173 (InGa)", "r²SCAN": 0.07, "LAK": 0.073, "HSE06": 0.072}, {"member": "cell 6, site 72, H 173 (Ga)", "r²SCAN": 0.065, "LAK": 0.068, "HSE06": 0.066}, {"member": "cell 7, site 124, H 173 (InGa)", "note": "Its form leaves a lasting rearrangement of the film.", "r²SCAN": 0.076, "LAK": 0.078, "HSE06": 0.078}, {"member": "cell 8, site 137, H 173 (InGa)", "r²SCAN": 0.073, "LAK": 0.076, "HSE06": 0.074}], "agreement": {"margin": 0.002, "all methods": {"on_each_member's_sign": {"agree": 8, "disagree": 0}, "on_each_pair's_order": {"agree": 24, "disagree": 0, "too_close_to_tell": 4}}, "LAK against r²SCAN": {"on_each_member's_sign": {"agree": 8, "disagree": 0}, "on_each_pair's_order": {"agree": 25, "disagree": 0, "too_close_to_tell": 3}, "mean_difference": 0.00287, "mean_absolute_difference_as_percent_of_the_mean_size": 3.9, "mean_absolute_difference_in_changes_between_members_as_percent_of_their_mean_size": 4.6}, "HSE06 against r²SCAN": {"on_each_member's_sign": {"agree": 8, "disagree": 0}, "on_each_pair's_order": {"agree": 25, "disagree": 0, "too_close_to_tell": 3}, "mean_difference": 0.00175, "mean_absolute_difference_as_percent_of_the_mean_size": 2.3, "mean_absolute_difference_in_changes_between_members_as_percent_of_their_mean_size": 5.3}}}, {"quantity": "the size of ²H's C_Q at an H on metal at charge 0, in MHz", "methods_and_checks": ["Plane-wave PAW DFT in VASP 6.6.1, with the potentials In_d, Ga_d_GW, Zn, O and H, at 450 eV, in a periodic amorphous cell of about 72 metal atoms, made self-consistent at the one k-point (¼, ¼, ¼). Each run begins with a rough one in PBEsol, which in a charged cell gives a BRMIX warning, as it starts from neutral atoms. Every run is a single point at a structure that r²SCAN relaxed in our DFT code, in a cell that a learned potential had quenched. A defect's structure is a minimum from a search about one site. It needn't be the lowest there, nor its charge the stable one. The cell has one defect for about 100 O, and a uniform background cancels any charge. Its O are matched to the perfect film's by the least movement, which also names any vacant site, and a distance from the defect is from the nearest of that site and its H. r²SCAN and LAK are meta-GGAs, and HSE06 is a screened hybrid. A quadrupole coupling, as NMR sees it, is C_Q = eQV_zz/h, where V_zz is the largest principal value in size of the electric field gradient at the nucleus, with the atoms at rest and no spin. η is that tensor's asymmetry, from 0 to 1, and near 1 the sign of C_Q means little. Q is 2.85783 for ²H, −25.58 for ¹⁷O, 772 for ¹¹⁵In, 107 for ⁷¹Ga and 122 for ⁶⁷Zn, in mb (Pyykkö, Mol. Phys. 116, 1328, 2018), the last good to 8%. The cores are frozen, so their polarisation is left out. The atoms described are any H, any hydroxyl's O, the nearest metal to any H on metal and, where electrons are trapped, the nearby metal or pair of metals whose spheres gain most s electrons in r²SCAN. Beside an H, those must also match the metals that hold the electrons in our DFT code. If that leaves no O or no metal, the most changed one is added, which is that within 4 Å whose 1s level the defect moves most, up or down. In, Ga and Zn count as bonded to O within 2.65, 2.35 and 2.5 Å, and to H within 2.45, 2.2 and 2.25, and H to O within 1.3. Against PySCF's r²SCAN with all electrons in 11 small molecules, the gradients at In, Ga and Zn were on average 10 to 12% too small with the usual potentials, and 2 to 4% with semicore ones, which free the next s and p shells. With either they were about 4% too small at O, and 3% too large at H. In four cells of amorphous InGaZnO₄, semicore potentials raised In's by 10%, Ga's by 9% and Zn's by 4%. No value here is corrected for that. In five defects' cells with the usual potentials, a cutoff of 600 eV or four k-points moved an element's in r²SCAN by under 1% on average. No larger cell was tried, and no second code has repeated a film. Against seven measured couplings of Zn, Ga and O in crystalline oxides and hydroxides, r²SCAN's median miss was 20%, which misses our bar of 15%, LAK's 20% and HSE06's 18%. r²SCAN's were 20 to 26% too small at three Ga, 43% at the one Zn, and up to 17% too large at three O. With semicore potentials, which we tried afterwards, its median miss was 18%. We found none at In or H, or in a film."], "members": [{"member": "cell 1, site 82, H 173 (InGaZn)", "r²SCAN": 0.07, "LAK": 0.072, "HSE06": 0.071}, {"member": "cell 1, site 82, H 174 (InGa)", "r²SCAN": 0.083, "LAK": 0.086, "HSE06": 0.084}, {"member": "cell 2, site 93, H 173 (GaZn)", "r²SCAN": 0.09, "LAK": 0.093, "HSE06": 0.093}, {"member": "cell 2, site 93, H 174 (InGa)", "r²SCAN": 0.062, "LAK": 0.064, "HSE06": 0.064}, {"member": "cell 3, site 127, H 173 (InGa)", "r²SCAN": 0.089, "LAK": 0.092, "HSE06": 0.09}, {"member": "cell 3, site 127, H 174 (Ga)", "r²SCAN": 0.072, "LAK": 0.076, "HSE06": 0.073}, {"member": "cell 4, site 168, H 173 (InGa)", "r²SCAN": 0.078, "LAK": 0.081, "HSE06": 0.079}, {"member": "cell 4, site 168, H 174 (InGa)", "r²SCAN": 0.089, "LAK": 0.093, "HSE06": 0.091}, {"member": "cell 5, site 104, H 173 (In2)", "r²SCAN": 0.048, "LAK": 0.051, "HSE06": 0.05}, {"member": "cell 5, site 104, H 174 (InGa)", "r²SCAN": 0.078, "LAK": 0.082, "HSE06": 0.079}, {"member": "cell 6, site 72, H 173 (In2)", "r²SCAN": 0.037, "LAK": 0.039, "HSE06": 0.038}, {"member": "cell 6, site 72, H 174 (InGa)", "r²SCAN": 0.07, "LAK": 0.073, "HSE06": 0.071}, {"member": "cell 7, site 124, H 173 (InGa)", "note": "Its form leaves a lasting rearrangement of the film.", "r²SCAN": 0.072, "LAK": 0.075, "HSE06": 0.075}, {"member": "cell 7, site 124, H 174 (InGa)", "note": "Its form leaves a lasting rearrangement of the film.", "r²SCAN": 0.083, "LAK": 0.087, "HSE06": 0.084}, {"member": "cell 8, site 137, H 173 (In)", "r²SCAN": 0.047, "LAK": 0.049, "HSE06": 0.048}, {"member": "cell 8, site 137, H 174 (InGa)", "r²SCAN": 0.108, "LAK": 0.112, "HSE06": 0.109}], "agreement": {"margin": 0.002, "all methods": {"on_each_member's_sign": {"agree": 16, "disagree": 0}, "on_each_pair's_order": {"agree": 108, "disagree": 0, "too_close_to_tell": 12}}, "LAK against r²SCAN": {"on_each_member's_sign": {"agree": 16, "disagree": 0}, "on_each_pair's_order": {"agree": 108, "disagree": 0, "too_close_to_tell": 12}, "mean_difference": 0.00306, "mean_absolute_difference_as_percent_of_the_mean_size": 4.2, "mean_absolute_difference_in_changes_between_members_as_percent_of_their_mean_size": 4.1}, "HSE06 against r²SCAN": {"on_each_member's_sign": {"agree": 16, "disagree": 0}, "on_each_pair's_order": {"agree": 108, "disagree": 0, "too_close_to_tell": 12}, "mean_difference": 0.00144, "mean_absolute_difference_as_percent_of_the_mean_size": 2.0, "mean_absolute_difference_in_changes_between_members_as_percent_of_their_mean_size": 3.3}}}, {"quantity": "the size of ²H's C_Q at a hydroxyl's H at charge +2, in MHz", "methods_and_checks": ["Plane-wave PAW DFT in VASP 6.6.1, with the potentials In_d, Ga_d_GW, Zn, O and H, at 450 eV, in a periodic amorphous cell of about 72 metal atoms, made self-consistent at the one k-point (¼, ¼, ¼). Each run begins with a rough one in PBEsol, which in a charged cell gives a BRMIX warning, as it starts from neutral atoms. Every run is a single point at a structure that r²SCAN relaxed in our DFT code, in a cell that a learned potential had quenched. A defect's structure is a minimum from a search about one site. It needn't be the lowest there, nor its charge the stable one. The cell has one defect for about 100 O, and a uniform background cancels any charge. Its O are matched to the perfect film's by the least movement, which also names any vacant site, and a distance from the defect is from the nearest of that site and its H. r²SCAN and LAK are meta-GGAs, and HSE06 is a screened hybrid. A quadrupole coupling, as NMR sees it, is C_Q = eQV_zz/h, where V_zz is the largest principal value in size of the electric field gradient at the nucleus, with the atoms at rest and no spin. η is that tensor's asymmetry, from 0 to 1, and near 1 the sign of C_Q means little. Q is 2.85783 for ²H, −25.58 for ¹⁷O, 772 for ¹¹⁵In, 107 for ⁷¹Ga and 122 for ⁶⁷Zn, in mb (Pyykkö, Mol. Phys. 116, 1328, 2018), the last good to 8%. The cores are frozen, so their polarisation is left out. The atoms described are any H, any hydroxyl's O, the nearest metal to any H on metal and, where electrons are trapped, the nearby metal or pair of metals whose spheres gain most s electrons in r²SCAN. Beside an H, those must also match the metals that hold the electrons in our DFT code. If that leaves no O or no metal, the most changed one is added, which is that within 4 Å whose 1s level the defect moves most, up or down. In, Ga and Zn count as bonded to O within 2.65, 2.35 and 2.5 Å, and to H within 2.45, 2.2 and 2.25, and H to O within 1.3. Against PySCF's r²SCAN with all electrons in 11 small molecules, the gradients at In, Ga and Zn were on average 10 to 12% too small with the usual potentials, and 2 to 4% with semicore ones, which free the next s and p shells. With either they were about 4% too small at O, and 3% too large at H. In four cells of amorphous InGaZnO₄, semicore potentials raised In's by 10%, Ga's by 9% and Zn's by 4%. No value here is corrected for that. In five defects' cells with the usual potentials, a cutoff of 600 eV or four k-points moved an element's in r²SCAN by under 1% on average. No larger cell was tried, and no second code has repeated a film. Against seven measured couplings of Zn, Ga and O in crystalline oxides and hydroxides, r²SCAN's median miss was 20%, which misses our bar of 15%, LAK's 20% and HSE06's 18%. r²SCAN's were 20 to 26% too small at three Ga, 43% at the one Zn, and up to 17% too large at three O. With semicore potentials, which we tried afterwards, its median miss was 18%. We found none at In or H, or in a film."], "members": [{"member": "cell 1, site 82, H 174 (In3)", "r²SCAN": 0.259, "LAK": 0.258, "HSE06": 0.26}, {"member": "cell 2, site 93, H 174 (Ga3)", "r²SCAN": 0.287, "LAK": 0.287, "HSE06": 0.289}, {"member": "cell 3, site 127, H 174 (InGaZn)", "r²SCAN": 0.289, "LAK": 0.29, "HSE06": 0.29}, {"member": "cell 4, site 168, H 174 (In3)", "r²SCAN": 0.26, "LAK": 0.26, "HSE06": 0.262}, {"member": "cell 5, site 104, H 174 (In2GaZn)", "r²SCAN": 0.287, "LAK": 0.287, "HSE06": 0.288}, {"member": "cell 6, site 72, H 174 (InGa)", "r²SCAN": 0.216, "LAK": 0.214, "HSE06": 0.217}, {"member": "cell 7, site 124, H 174 (InGa)", "note": "Its form leaves a lasting rearrangement of the film.", "r²SCAN": 0.239, "LAK": 0.238, "HSE06": 0.24}, {"member": "cell 8, site 137, H 174 (InGa2)", "r²SCAN": 0.27, "LAK": 0.269, "HSE06": 0.272}], "agreement": {"margin": 0.002, "all methods": {"on_each_member's_sign": {"agree": 8, "disagree": 0}, "on_each_pair's_order": {"agree": 24, "disagree": 0, "too_close_to_tell": 4}}, "LAK against r²SCAN": {"on_each_member's_sign": {"agree": 8, "disagree": 0}, "on_each_pair's_order": {"agree": 24, "disagree": 0, "too_close_to_tell": 4}, "mean_difference": -0.0005, "mean_absolute_difference_as_percent_of_the_mean_size": 0.3, "mean_absolute_difference_in_changes_between_members_as_percent_of_their_mean_size": 3.6}, "HSE06 against r²SCAN": {"on_each_member's_sign": {"agree": 8, "disagree": 0}, "on_each_pair's_order": {"agree": 24, "disagree": 0, "too_close_to_tell": 4}, "mean_difference": 0.00138, "mean_absolute_difference_as_percent_of_the_mean_size": 0.5, "mean_absolute_difference_in_changes_between_members_as_percent_of_their_mean_size": 1.8}}}, {"quantity": "the size of ¹⁷O's C_Q at the most changed O within 4 Å at charge 0, in MHz", "methods_and_checks": ["Plane-wave PAW DFT in VASP 6.6.1, with the potentials In_d, Ga_d_GW, Zn, O and H, at 450 eV, in a periodic amorphous cell of about 72 metal atoms, made self-consistent at the one k-point (¼, ¼, ¼). Each run begins with a rough one in PBEsol, which in a charged cell gives a BRMIX warning, as it starts from neutral atoms. Every run is a single point at a structure that r²SCAN relaxed in our DFT code, in a cell that a learned potential had quenched. A defect's structure is a minimum from a search about one site. It needn't be the lowest there, nor its charge the stable one. The cell has one defect for about 100 O, and a uniform background cancels any charge. Its O are matched to the perfect film's by the least movement, which also names any vacant site, and a distance from the defect is from the nearest of that site and its H. r²SCAN and LAK are meta-GGAs, and HSE06 is a screened hybrid. A quadrupole coupling, as NMR sees it, is C_Q = eQV_zz/h, where V_zz is the largest principal value in size of the electric field gradient at the nucleus, with the atoms at rest and no spin. η is that tensor's asymmetry, from 0 to 1, and near 1 the sign of C_Q means little. Q is 2.85783 for ²H, −25.58 for ¹⁷O, 772 for ¹¹⁵In, 107 for ⁷¹Ga and 122 for ⁶⁷Zn, in mb (Pyykkö, Mol. Phys. 116, 1328, 2018), the last good to 8%. The cores are frozen, so their polarisation is left out. The atoms described are any H, any hydroxyl's O, the nearest metal to any H on metal and, where electrons are trapped, the nearby metal or pair of metals whose spheres gain most s electrons in r²SCAN. Beside an H, those must also match the metals that hold the electrons in our DFT code. If that leaves no O or no metal, the most changed one is added, which is that within 4 Å whose 1s level the defect moves most, up or down. In, Ga and Zn count as bonded to O within 2.65, 2.35 and 2.5 Å, and to H within 2.45, 2.2 and 2.25, and H to O within 1.3. Against PySCF's r²SCAN with all electrons in 11 small molecules, the gradients at In, Ga and Zn were on average 10 to 12% too small with the usual potentials, and 2 to 4% with semicore ones, which free the next s and p shells. With either they were about 4% too small at O, and 3% too large at H. In four cells of amorphous InGaZnO₄, semicore potentials raised In's by 10%, Ga's by 9% and Zn's by 4%. No value here is corrected for that. In five defects' cells with the usual potentials, a cutoff of 600 eV or four k-points moved an element's in r²SCAN by under 1% on average. No larger cell was tried, and no second code has repeated a film. Against seven measured couplings of Zn, Ga and O in crystalline oxides and hydroxides, r²SCAN's median miss was 20%, which misses our bar of 15%, LAK's 20% and HSE06's 18%. r²SCAN's were 20 to 26% too small at three Ga, 43% at the one Zn, and up to 17% too large at three O. With semicore potentials, which we tried afterwards, its median miss was 18%. We found none at In or H, or in a film."], "members": [{"member": "cell 1, site 82, O 126 (InGa2)", "r²SCAN": 4.88, "LAK": 4.43, "HSE06": 5.12}, {"member": "cell 2, site 93, O 141 (InGa2Zn)", "r²SCAN": 2.82, "LAK": 2.76, "HSE06": 2.88}, {"member": "cell 3, site 127, O 75 (Ga3)", "r²SCAN": 5.72, "LAK": 5.32, "HSE06": 5.93}, {"member": "cell 4, site 168, O 170 (In2Zn)", "r²SCAN": 4.72, "LAK": 4.29, "HSE06": 4.97}, {"member": "cell 5, site 104, O 105 (In3Ga)", "r²SCAN": 1.88, "LAK": 1.82, "HSE06": 1.94}, {"member": "cell 6, site 72, O 140 (In3Ga)", "r²SCAN": 2.6, "LAK": 2.5, "HSE06": 2.69}, {"member": "cell 7, site 124, O 171 (In2Ga)", "note": "Its form leaves a lasting rearrangement of the film.", "r²SCAN": 4.57, "LAK": 4.16, "HSE06": 4.86}, {"member": "cell 8, site 137, O 84 (In3)", "r²SCAN": 4.89, "LAK": 4.5, "HSE06": 5.16}], "agreement": {"margin": 0.02, "all methods": {"on_each_member's_sign": {"agree": 8, "disagree": 0}, "on_each_pair's_order": {"agree": 27, "disagree": 0, "too_close_to_tell": 1}}, "LAK against r²SCAN": {"on_each_member's_sign": {"agree": 8, "disagree": 0}, "on_each_pair's_order": {"agree": 27, "disagree": 0, "too_close_to_tell": 1}, "mean_difference": -0.287, "mean_absolute_difference_as_percent_of_the_mean_size": 7.2, "mean_absolute_difference_in_changes_between_members_as_percent_of_their_mean_size": 12.4}, "HSE06 against r²SCAN": {"on_each_member's_sign": {"agree": 8, "disagree": 0}, "on_each_pair's_order": {"agree": 27, "disagree": 0, "too_close_to_tell": 1}, "mean_difference": 0.184, "mean_absolute_difference_as_percent_of_the_mean_size": 4.6, "mean_absolute_difference_in_changes_between_members_as_percent_of_their_mean_size": 7.1}}}, {"quantity": "the size of ¹⁷O's C_Q at a hydroxyl's O at charge +2, in MHz", "methods_and_checks": ["Plane-wave PAW DFT in VASP 6.6.1, with the potentials In_d, Ga_d_GW, Zn, O and H, at 450 eV, in a periodic amorphous cell of about 72 metal atoms, made self-consistent at the one k-point (¼, ¼, ¼). Each run begins with a rough one in PBEsol, which in a charged cell gives a BRMIX warning, as it starts from neutral atoms. Every run is a single point at a structure that r²SCAN relaxed in our DFT code, in a cell that a learned potential had quenched. A defect's structure is a minimum from a search about one site. It needn't be the lowest there, nor its charge the stable one. The cell has one defect for about 100 O, and a uniform background cancels any charge. Its O are matched to the perfect film's by the least movement, which also names any vacant site, and a distance from the defect is from the nearest of that site and its H. r²SCAN and LAK are meta-GGAs, and HSE06 is a screened hybrid. A quadrupole coupling, as NMR sees it, is C_Q = eQV_zz/h, where V_zz is the largest principal value in size of the electric field gradient at the nucleus, with the atoms at rest and no spin. η is that tensor's asymmetry, from 0 to 1, and near 1 the sign of C_Q means little. Q is 2.85783 for ²H, −25.58 for ¹⁷O, 772 for ¹¹⁵In, 107 for ⁷¹Ga and 122 for ⁶⁷Zn, in mb (Pyykkö, Mol. Phys. 116, 1328, 2018), the last good to 8%. The cores are frozen, so their polarisation is left out. The atoms described are any H, any hydroxyl's O, the nearest metal to any H on metal and, where electrons are trapped, the nearby metal or pair of metals whose spheres gain most s electrons in r²SCAN. Beside an H, those must also match the metals that hold the electrons in our DFT code. If that leaves no O or no metal, the most changed one is added, which is that within 4 Å whose 1s level the defect moves most, up or down. In, Ga and Zn count as bonded to O within 2.65, 2.35 and 2.5 Å, and to H within 2.45, 2.2 and 2.25, and H to O within 1.3. Against PySCF's r²SCAN with all electrons in 11 small molecules, the gradients at In, Ga and Zn were on average 10 to 12% too small with the usual potentials, and 2 to 4% with semicore ones, which free the next s and p shells. With either they were about 4% too small at O, and 3% too large at H. In four cells of amorphous InGaZnO₄, semicore potentials raised In's by 10%, Ga's by 9% and Zn's by 4%. No value here is corrected for that. In five defects' cells with the usual potentials, a cutoff of 600 eV or four k-points moved an element's in r²SCAN by under 1% on average. No larger cell was tried, and no second code has repeated a film. Against seven measured couplings of Zn, Ga and O in crystalline oxides and hydroxides, r²SCAN's median miss was 20%, which misses our bar of 15%, LAK's 20% and HSE06's 18%. r²SCAN's were 20 to 26% too small at three Ga, 43% at the one Zn, and up to 17% too large at three O. With semicore potentials, which we tried afterwards, its median miss was 18%. We found none at In or H, or in a film."], "members": [{"member": "cell 1, site 82, O 89 (In3)", "r²SCAN": 5.57, "LAK": 5.8, "HSE06": 5.67}, {"member": "cell 2, site 93, O 171 (Ga3)", "r²SCAN": 5.99, "LAK": 6.37, "HSE06": 5.94}, {"member": "cell 3, site 127, O 72 (InGaZn)", "r²SCAN": 6.4, "LAK": 6.61, "HSE06": 6.38}, {"member": "cell 4, site 168, O 81 (In3)", "r²SCAN": 4.87, "LAK": 5.19, "HSE06": 4.84}, {"member": "cell 5, site 104, O 119 (In2GaZn)", "r²SCAN": 6.46, "LAK": 6.82, "HSE06": 6.42}, {"member": "cell 6, site 72, O 111 (InGa)", "r²SCAN": 5.95, "LAK": 5.81, "HSE06": 6.03}, {"member": "cell 7, site 124, O 92 (InGa)", "note": "Its form leaves a lasting rearrangement of the film.", "r²SCAN": 7.32, "LAK": 7.08, "HSE06": 7.5}, {"member": "cell 8, site 137, O 123 (InGa2)", "r²SCAN": 5.23, "LAK": 5.59, "HSE06": 5.21}], "agreement": {"margin": 0.02, "all methods": {"on_each_member's_sign": {"agree": 8, "disagree": 0}, "on_each_pair's_order": {"agree": 26, "disagree": 1, "too_close_to_tell": 1}}, "LAK against r²SCAN": {"on_each_member's_sign": {"agree": 8, "disagree": 0}, "on_each_pair's_order": {"agree": 27, "disagree": 0, "too_close_to_tell": 1}, "mean_difference": 0.185, "mean_absolute_difference_as_percent_of_the_mean_size": 4.7, "mean_absolute_difference_in_changes_between_members_as_percent_of_their_mean_size": 28.6}, "HSE06 against r²SCAN": {"on_each_member's_sign": {"agree": 8, "disagree": 0}, "on_each_pair's_order": {"agree": 27, "disagree": 1}, "mean_difference": 0.025, "mean_absolute_difference_as_percent_of_the_mean_size": 1.1, "mean_absolute_difference_in_changes_between_members_as_percent_of_their_mean_size": 10.2}}}, {"quantity": "the size of ¹¹⁵In's C_Q at the nearest metal to an H on metal at charge 0, in MHz", "methods_and_checks": ["Plane-wave PAW DFT in VASP 6.6.1, with the potentials In_d, Ga_d_GW, Zn, O and H, at 450 eV, in a periodic amorphous cell of about 72 metal atoms, made self-consistent at the one k-point (¼, ¼, ¼). Each run begins with a rough one in PBEsol, which in a charged cell gives a BRMIX warning, as it starts from neutral atoms. Every run is a single point at a structure that r²SCAN relaxed in our DFT code, in a cell that a learned potential had quenched. A defect's structure is a minimum from a search about one site. It needn't be the lowest there, nor its charge the stable one. The cell has one defect for about 100 O, and a uniform background cancels any charge. Its O are matched to the perfect film's by the least movement, which also names any vacant site, and a distance from the defect is from the nearest of that site and its H. r²SCAN and LAK are meta-GGAs, and HSE06 is a screened hybrid. A quadrupole coupling, as NMR sees it, is C_Q = eQV_zz/h, where V_zz is the largest principal value in size of the electric field gradient at the nucleus, with the atoms at rest and no spin. η is that tensor's asymmetry, from 0 to 1, and near 1 the sign of C_Q means little. Q is 2.85783 for ²H, −25.58 for ¹⁷O, 772 for ¹¹⁵In, 107 for ⁷¹Ga and 122 for ⁶⁷Zn, in mb (Pyykkö, Mol. Phys. 116, 1328, 2018), the last good to 8%. The cores are frozen, so their polarisation is left out. The atoms described are any H, any hydroxyl's O, the nearest metal to any H on metal and, where electrons are trapped, the nearby metal or pair of metals whose spheres gain most s electrons in r²SCAN. Beside an H, those must also match the metals that hold the electrons in our DFT code. If that leaves no O or no metal, the most changed one is added, which is that within 4 Å whose 1s level the defect moves most, up or down. In, Ga and Zn count as bonded to O within 2.65, 2.35 and 2.5 Å, and to H within 2.45, 2.2 and 2.25, and H to O within 1.3. Against PySCF's r²SCAN with all electrons in 11 small molecules, the gradients at In, Ga and Zn were on average 10 to 12% too small with the usual potentials, and 2 to 4% with semicore ones, which free the next s and p shells. With either they were about 4% too small at O, and 3% too large at H. In four cells of amorphous InGaZnO₄, semicore potentials raised In's by 10%, Ga's by 9% and Zn's by 4%. No value here is corrected for that. In five defects' cells with the usual potentials, a cutoff of 600 eV or four k-points moved an element's in r²SCAN by under 1% on average. No larger cell was tried, and no second code has repeated a film. Against seven measured couplings of Zn, Ga and O in crystalline oxides and hydroxides, r²SCAN's median miss was 20%, which misses our bar of 15%, LAK's 20% and HSE06's 18%. r²SCAN's were 20 to 26% too small at three Ga, 43% at the one Zn, and up to 17% too large at three O. With semicore potentials, which we tried afterwards, its median miss was 18%. We found none at In or H, or in a film."], "members": [{"member": "cell 4, site 168, In 21 (3 O and 1 H)", "r²SCAN": 309.0, "LAK": 300.0, "HSE06": 323.0}, {"member": "cell 5, site 104, In 5 (4 O and 1 H)", "r²SCAN": 210.0, "LAK": 211.0, "HSE06": 218.0}, {"member": "cell 6, site 72, In 20 (5 O and 1 H)", "r²SCAN": 267.0, "LAK": 266.0, "HSE06": 281.0}, {"member": "cell 7, site 124, In 19 (3 O and 2 H)", "note": "Its form leaves a lasting rearrangement of the film.", "r²SCAN": 259.0, "LAK": 256.0, "HSE06": 271.0}, {"member": "cell 8, site 137, In 4 (4 O and 1 H)", "r²SCAN": 136.0, "LAK": 134.0, "HSE06": 143.0}], "agreement": {"margin": 2.0, "all methods": {"on_each_member's_sign": {"agree": 5, "disagree": 0}, "on_each_pair's_order": {"agree": 10, "disagree": 0}}, "LAK against r²SCAN": {"on_each_member's_sign": {"agree": 5, "disagree": 0}, "on_each_pair's_order": {"agree": 10, "disagree": 0}, "mean_difference": -2.8, "mean_absolute_difference_as_percent_of_the_mean_size": 1.4, "mean_absolute_difference_in_changes_between_members_as_percent_of_their_mean_size": 5.5}, "HSE06 against r²SCAN": {"on_each_member's_sign": {"agree": 5, "disagree": 0}, "on_each_pair's_order": {"agree": 10, "disagree": 0}, "mean_difference": 11.0, "mean_absolute_difference_as_percent_of_the_mean_size": 4.7, "mean_absolute_difference_in_changes_between_members_as_percent_of_their_mean_size": 5.0}}}]}